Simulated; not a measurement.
{"title": "H₂O forming from OH and a neighbouring OH, on bare monoclinic ZrO₂(-111) (after 2 HBr)", "sort": "an anion's removal by a neighbour's proton", "process": "chemical etching, by neutral molecules or atoms in a vacuum, with no ions, light or solvent", "equation": "*OH + *OH → *O + H₂O(g)", "notation": "A star marks an atom that is bound to the rest of the solid, a dot a dangling bond, and (g) one molecule or atom in the gas.", "surface": "bare monoclinic ZrO₂(-111). The surface had already been through *Zr + *O + HBr(g) → *Zr–Br + *O–H. Then came *Zr + *O + HBr(g) → *Zr–Br + *O–H. Each earlier step gave the lowest such product that a search found, whatever its barrier. Their halogens were then tried in other places nearby, which gave no form over 0.1 eV lower.", "series": [{"series": "An anion takes a neighbour's proton and leaves (the earlier steps: 2 × HBr)", "what_changes": "the surface and its site", "here": "bare monoclinic ZrO₂(-111); OH"}], "method": {"slab": "The slab was cut from the bulk crystal, with 3 trilayers, of which the lowest is held. Its back is bare and relaxed. For this record DFT relaxed all but the 36 held atoms of the slab's 112 (Zr₃₆H₂O₇₂Br₂), in a periodic cell of 11.97 by 12.18 Å at 114° (1.33 nm²) that is 22.5 Å high.", "dft": "Plane-wave PAW DFT, with a cutoff of 540 eV (around which the plane waves fade out), the Γ point alone, Gaussian smearing of 0.01 eV and a dipole correction. Each gas is one molecule in a box, at the same cutoff. Structures were converged on r²SCAN+rVV10's own forces, to 0.03 eV/Å unless a doubt says otherwise, by our optimiser, in which a learned potential only chooses the next point. Each energy is then a single point with a search for lower electronic states, magnetic ones included. The values in HSE06-D3(BJ), rev-vdW-DF2, RPBE and ωB97M-V are such single points on r²SCAN+rVV10's structures, and not those methods' own minima or saddles. RPBE has no dispersion term, so can put a state that dispersion binds, as it does a large adsorbed molecule, far too high.", "search": "Paths were searched with the potential PET-MAD (PET-MAD-S 1.6, learned from r²SCAN without spin), with D3(BJ) added. From 2 choices of reacting atoms it relaxed 110 poses with the bonds half made, tried to climb from 3 of them to saddles, and drove the bonds from 10 other starts, and found 13 paths, repeats included. 5 of the lowest paths were then tried in DFT. The record gives the lowest, preferring those without side reactions. Each saddle has a negative curvature in DFT, and was followed down on both sides. A lower path, or another reaction altogether, may exist. Beside those counts, a second search from 22 new starts, with another learned potential, offered DFT two further paths. The lowest product was also sought by a second search, from new starts.", "zero_point_terms": "They are harmonic, from the vibrations of 11 atoms at and around the reacting bonds, with all the others held.", "warnings": "The optimiser's points go through the program's interface for dynamics, which can warn of a trajectory's energy whenever the search jumps to an unrelated structure. A real change of electronic state at a given structure shows against its single point, and is then listed as a doubt."}, "known_errors": ["This sort of step hasn't been checked against measurements. Where 17 saddles from the same search were set against experiments, mostly for small molecules on silicon and metals, r²SCAN+rVV10's energy from the gas was off by 0.38 eV on average (70% of their mean size), and too low in 16.", "In a random 44 steps with a whole barrier, a harder search from another seed moved that by a mean 0.04 eV (3%), and lowered no highest saddle by over 0.05 eV, but in two it found only a barrier 0.3 or 0.5 eV (5 or 48%) higher. Of eight with a partial or stray path, it lowered one by 1.05 eV (75% of those barriers' mean). Of 11 with no barrier, it gave a saddle in one. ", "Energies are electronic ones, extrapolated to no smearing, with no zero-point, thermal or entropy terms and no spin–orbit coupling. They hold for this slab and coverage, and the slab's size wasn't varied for this case.", "A surface that earlier steps prepared may not be in its lowest form. "], "doubts": ["Some of these results are doubtful; see the notes after them."], "reacting_bonds": {"mechanism_searched": "A proton moves from OH to OH, which leaves as H₂O.", "site_and_mechanism": "directly", "bonds_to_form": ["O106–H112"], "bonds_to_break": ["O102–H112"], "bonds_free_to_break_or_stay": ["O106–Zr82", "O106–Zr99"]}, "outcome": "One saddle was found on the path. The step's largest rise is from the surface before the step to the products apart.", "values": [{"quantity": "barrier, for a later part of the step", "definition": "The energy of the saddle less that of the surface before the step. The path itself starts 0.37 eV above the latter, and no barrier between those two was calculated.", "eV": {"r²SCAN+rVV10": 1.19, "HSE06-D3(BJ)": 1.35, "rev-vdW-DF2": 1.16, "RPBE": 1.41, "ωB97M-V": 1.3}, "agreement": "The slab's 4 methods with dispersion span 0.19 eV, or 16% of r²SCAN+rVV10's value.", "zero_point_term_to_add_eV": {"r²SCAN+rVV10": -0.11}}, {"quantity": "reverse barrier, for a part of the step", "definition": "The energy of the saddle less that of the path's end.", "eV": {"r²SCAN+rVV10": 0.42, "HSE06-D3(BJ)": 0.4, "rev-vdW-DF2": 0.45, "RPBE": 0.59, "ωB97M-V": 0.48}, "agreement": "The slab's 4 methods with dispersion span 0.08 eV, or 19% of r²SCAN+rVV10's value.", "zero_point_term_to_add_eV": {"r²SCAN+rVV10": -0.11}}, {"quantity": "largest rise", "definition": "Each method's own largest rise from one state to a later one, between the reactants and the products, among the states that it calculated. In r²SCAN+rVV10 it's from the surface before the step to the products apart. In r²SCAN+rVV10 its surface after the step lies 1.21 eV above the lowest product found, so a better way to the gas may need up to that much less.", "eV": {"r²SCAN+rVV10": 2.58, "HSE06-D3(BJ)": 2.64, "rev-vdW-DF2": 2.34, "RPBE": 1.85, "ωB97M-V": 2.64}, "agreement": "The slab's 4 methods with dispersion span 0.30 eV, or 12% of r²SCAN+rVV10's value.", "zero_point_term_to_add_eV": {"r²SCAN+rVV10": -0.1}}, {"quantity": "reaction energy", "definition": "The energy of the products apart less that of the surface before the step. It's negative where the step releases energy. The surface after was relaxed from this path's end, and may not be in its lowest form.", "eV": {"r²SCAN+rVV10": 2.58, "HSE06-D3(BJ)": 2.64, "rev-vdW-DF2": 2.34, "RPBE": 1.85, "ωB97M-V": 2.64}, "agreement": "The slab's 4 methods with dispersion agree on the sign, and span 0.30 eV, or 12% of r²SCAN+rVV10's value. RPBE, without dispersion, has the same sign as r²SCAN+rVV10.", "zero_point_term_to_add_eV": {"r²SCAN+rVV10": -0.1}}, {"quantity": "reaction energy to the lowest product found", "definition": "The same equation's energy, to the lowest product of a separate search over sites and conformers, which a learned potential proposed and DFT relaxed. No path to that product was calculated. This case's series take this value. Its route or site: directly. In it Zr82 is bonded to O85, O103, O76, O64, O75, O79 and Br109; Zr99 is bonded to O75, O78, O96, O105, O102, Br109 and Br111; O102 is bonded to Zr92, Zr89 and Zr99. The lowest product also has Zr82–Br109, Zr84–Br111, Zr89–Br111, Zr92–O102, Zr99–Br109 and Zr99–Br111 formed, and Zr88–Br109, Zr92–Br111 and Zr98–Br109 parted, which its energy includes.", "eV": {"r²SCAN+rVV10": 1.37, "HSE06-D3(BJ)": 1.4, "rev-vdW-DF2": 1.19, "RPBE": 0.8, "ωB97M-V": 1.37}, "agreement": "The slab's 4 methods with dispersion agree on the sign, and span 0.21 eV, or 15% of r²SCAN+rVV10's value. RPBE, without dispersion, has the same sign as r²SCAN+rVV10."}, {"quantity": "reaction energy before anything leaves", "definition": "The energy of the path's end less that of the surface before the step.", "eV": {"r²SCAN+rVV10": 0.77, "HSE06-D3(BJ)": 0.95, "rev-vdW-DF2": 0.71, "RPBE": 0.82, "ωB97M-V": 0.82}, "agreement": "The slab's 4 methods with dispersion agree on the sign, and span 0.24 eV, or 31% of r²SCAN+rVV10's value. RPBE, without dispersion, has the same sign as r²SCAN+rVV10.", "zero_point_term_to_add_eV": {"r²SCAN+rVV10": 0.0}}, {"quantity": "desorption energy of what leaves", "definition": "The energy of the products apart less that of the path's end. It includes the surface's relaxation afterwards, and no barrier to it was searched for. In r²SCAN+rVV10 its surface after the step lies 1.21 eV above the lowest product found, so a better way to the gas may need up to that much less.", "eV": {"r²SCAN+rVV10": 1.81, "HSE06-D3(BJ)": 1.69, "rev-vdW-DF2": 1.63, "RPBE": 1.03, "ωB97M-V": 1.82}, "agreement": "The slab's 4 methods with dispersion agree on the sign, and span 0.19 eV, or 10% of r²SCAN+rVV10's value. RPBE, without dispersion, has the same sign as r²SCAN+rVV10.", "zero_point_term_to_add_eV": {"r²SCAN+rVV10": -0.11}}], "states": {"about": "All of these are r²SCAN+rVV10's, unless a key names another method. An atom's number is its place in the cell, and a bonded neighbour is any atom within about 1.3 times the sum of the covalent radii, which at a saddle can be a mere contact. Energies count from the surface before the step, with any arriving gas far away. An imaginary wavenumber is from DFT's curvature along a direction that the optimiser's model gave, so its size is a lower limit. Stiff vibrations are the harmonic ones above 1300 cm⁻¹, of the atoms around the reacting bonds alone. A slab's gap and edges are those of the whole thin slab at its k-points, surface states and underside included, so they aren't the material's own. Where a molecule has no bound empty level, its LUMO is a state of its box. The dipole is the whole cell's, and is positive where its positive end is on top.", "in_order": [{"state": "the surface before the step", "is": "a minimum", "energy_eV": 0.0, "lengths_Å": {"O106–H112": 2.96, "O102–H112": 0.98, "O106–Zr82": 2.23, "O106–Zr99": 2.15}, "stiff_vibrations_per_cm": [3361, 3613], "bonded_neighbours_Å": {"Zr82": "O85 2.06, O103 2.08, O64 2.18, O79 2.20, O75 2.22, O106 2.23, O76 2.23", "Zr99": "O75 2.03, O96 2.05, O78 2.13, O105 2.14, O106 2.15, O102 2.20", "O102": "H112 0.98, Zr89 2.15, Zr99 2.20", "O106": "H110 0.97, Zr99 2.15, Zr82 2.23", "H112": "O102 0.98"}, "bader_charges_e": {"Zr82": 2.68, "Zr99": 2.69, "O102": -1.34, "O106": -1.3, "H112": 0.6}, "gap_eV": {"r²SCAN+rVV10": 3.75, "HSE06-D3(BJ)": 4.66}, "band_edges_from_the_vacuum_eV": {"r²SCAN+rVV10": {"highest_filled": -7.09, "lowest_empty": -3.34}, "HSE06-D3(BJ)": {"highest_filled": -7.61, "lowest_empty": -2.95}}, "dipole_e_Å": -0.44}, {"state": "the path's start", "is": "a minimum", "energy_eV": 0.37, "lengths_Å": {"O106–H112": 3.06, "O102–H112": 0.96, "O106–Zr82": 2.21, "O106–Zr99": 2.15}, "other_bonds_since_the_reactants": "Zr90–Br111 and Zr92–O102 formed, and Zr92–Br111 parted"}, {"state": "the saddle", "is": "a saddle", "energy_eV": 1.19, "lengths_Å": {"O106–H112": 1.13, "O102–H112": 1.36, "O106–Zr82": 2.52, "O106–Zr99": 2.27}, "angles_deg": {"O102–H112–O106": 150, "Zr82–O106–H112": 111, "Zr99–O106–H112": 76}, "imaginary_wavenumber_per_cm": 668, "stiff_vibrations_per_cm": [1336, 1807, 3785], "bonded_neighbours_Å": {"Zr82": "O85 2.04, O103 2.07, O64 2.13, O76 2.14, O79 2.20, O75 2.26, O106 2.52", "Zr99": "O75 1.98, O96 2.05, O78 2.05, O105 2.11, O106 2.27, O102 2.33", "O102": "Zr89 2.29, Zr92 2.33, Zr99 2.33", "O106": "H110 0.97, H112 1.13, Zr99 2.27, Zr82 2.52", "H112": "O106 1.13"}, "bader_charges_e": {"Zr82": 2.66, "Zr99": 2.64, "O102": -1.39, "O106": -1.29, "H112": 0.62}, "gap_eV": {"r²SCAN+rVV10": 3.66, "HSE06-D3(BJ)": 4.57}, "dipole_e_Å": -0.22, "other_bonds_since_the_reactants": "Zr90–Br111 and Zr92–O102 formed, and Zr92–Br111 parted"}, {"state": "the path's end", "is": "a minimum", "energy_eV": 0.77, "lengths_Å": {"O106–H112": 1.0, "O102–H112": 3.17, "O106–Zr82": 2.45, "O106–Zr99": 2.51}, "stiff_vibrations_per_cm": [1601, 3175, 3740], "bonded_neighbours_Å": {"Zr82": "O85 2.04, O103 2.07, O64 2.10, O76 2.13, O79 2.17, O75 2.26, O106 2.45", "Zr99": "O75 1.98, O78 2.04, O96 2.14, O105 2.15, O102 2.16, O106 2.51", "O102": "Zr99 2.16, Zr89 2.16, Zr92 2.34", "O106": "H110 0.97, H112 1.00, Zr82 2.45, Zr99 2.51", "H112": "O106 1.00"}, "bader_charges_e": {"Zr82": 2.64, "Zr99": 2.65, "O102": -1.37, "O106": -1.26, "H112": 0.63}, "gap_eV": {"r²SCAN+rVV10": 3.71, "HSE06-D3(BJ)": 4.64}, "dipole_e_Å": -0.23, "other_bonds_since_the_reactants": "Zr90–Br111 and Zr92–O102 formed, and Zr92–Br111 parted"}, {"state": "the surface after the step", "is": "a minimum", "bonded_neighbours_Å": {"Zr82": "O85 2.04, O103 2.05, O64 2.08, O76 2.10, O79 2.17, O75 2.23", "Zr99": "O78 2.00, O75 2.01, O102 2.11, O105 2.12, O96 2.14", "O102": "Zr99 2.11, Zr89 2.18, Zr92 2.40"}, "bader_charges_e": {"Zr82": 2.62, "Zr99": 2.62, "O102": -1.36}, "gap_eV": {"r²SCAN+rVV10": 3.33, "HSE06-D3(BJ)": 4.22}, "band_edges_from_the_vacuum_eV": {"r²SCAN+rVV10": {"highest_filled": -6.97, "lowest_empty": -3.64}, "HSE06-D3(BJ)": {"highest_filled": -7.51, "lowest_empty": -3.29}}, "dipole_e_Å": -0.43, "other_bonds_since_the_reactants": "Zr90–Br111, Zr92–O102 and Zr97–Br111 formed, and Zr92–Br111 parted"}, {"state": "the leaving gas", "is": "a molecule of H₂O", "lengths_Å": {"O106–H112": 0.96}, "stiff_vibrations_per_cm": [1641, 3811, 3912], "bonded_neighbours_Å": {"O106": "H112 0.96, H110 0.96", "H112": "O106 0.96"}, "bader_charges_e": {"O106": -1.13, "H112": 0.57}, "homo_lumo_gap_eV": {"r²SCAN+rVV10": 7.22, "HSE06-D3(BJ)": 7.97}}]}, "structures": {"about": "Positions in Å of the reacting groups and the atoms that hold them, with the vacuum along +z. The minima and saddles are r²SCAN+rVV10's. The slab is periodic in its plane, so two bonded atoms may be printed a cell apart.", "the path's start": "O64 1.79 1.89 11.09; O75 -0.19 2.91 12.33; O76 2.62 -0.03 12.66; O78 -2.95 3.58 12.67; O79 2.44 3.78 12.87; Zr82 1.56 1.79 13.25; O85 0.16 0.28 13.31; Zr89 -4.35 2.10 13.34; Zr92 -1.72 -0.49 13.53; O96 0.15 5.29 13.90; Zr99 -1.17 3.74 13.83; O102 -2.45 1.84 14.59; O103 3.35 1.79 14.29; O105 -2.32 5.49 14.31; O106 0.36 2.67 14.89; H110 0.43 2.13 15.69; H112 -2.47 1.69 15.54", "the saddle": "O64 1.81 1.87 11.09; O75 -0.16 2.88 12.35; O76 2.64 -0.04 12.65; O78 -2.99 3.64 12.63; O79 2.43 3.76 12.88; Zr82 1.60 1.75 13.20; O85 0.19 0.27 13.30; Zr89 -4.26 2.07 13.38; Zr92 -1.75 -0.42 13.56; O96 0.16 5.23 13.95; Zr99 -1.26 3.77 13.74; O102 -2.21 1.72 14.34; O103 3.36 1.80 14.29; O105 -2.34 5.50 14.30; O106 0.00 2.41 15.04; H110 0.34 2.36 15.94; H112 -0.98 1.85 14.93", "the path's end": "O64 1.82 1.87 11.05; O75 -0.19 2.83 12.37; O76 2.64 -0.06 12.65; O78 -3.00 3.65 12.60; O79 2.43 3.74 12.86; Zr82 1.63 1.75 13.14; O85 0.20 0.31 13.41; Zr89 -4.27 2.07 13.37; Zr92 -1.77 -0.38 13.59; O96 0.16 5.14 14.01; Zr99 -1.33 3.62 13.79; O102 -2.34 1.78 14.29; O103 3.35 1.78 14.30; O105 -2.35 5.44 14.31; O106 0.48 2.54 15.15; H110 1.01 3.17 15.66; H112 0.53 1.67 15.62"}, "notes_on_the_results": {"doubts": ["By the path's start Br111 has already moved by over 1 Å, with Zr90–Br111 and Zr92–O102 formed, and Zr92–Br111 parted. No saddle was located for that, and one may lie higher."]}, "run_times": ["search for the lowest product with the learned potential PET-MAD and D3(BJ), 3 runs (110 to 112 atoms): 347 to 386 s each on 16 vCPUs (AMD EPYC).", "r²SCAN+rVV10 relaxation, with the learned potential PET-MAD choosing the steps, 16 runs (108 to 112 atoms): 35 to 132 s each on 16 vCPUs (AMD EPYC, Intel Xeon).", "r²SCAN+rVV10 single point, with a search for lower electronic states, 20 runs (108 to 112 atoms): 61 to 346 s each on 16 vCPUs (AMD EPYC, Intel Xeon).", "r²SCAN+rVV10 relaxation of a molecule in the DFT code, with the learned potential PET-MAD choosing the steps, 2 runs (2 to 3 atoms): 13 to 51 s each on 8 vCPUs (AMD EPYC, Intel Xeon).", "r²SCAN+rVV10 single point of a molecule in the DFT code, with a search for lower electronic states, 2 runs (2 to 3 atoms): 16 to 36 s each on 8 vCPUs (AMD EPYC, Intel Xeon).", "relaxations with the learned potential PET-MAD and D3(BJ), 3 runs (109 to 112 atoms): 226 to 949 s each on 8 vCPUs (AMD EPYC).", "search for the step's paths with the learned potential PET-MAD and D3(BJ) (112 atoms): 1,081 s on 16 vCPUs (AMD EPYC).", "starts for a second search with the learned potential PET-MAD and D3(BJ) (112 atoms): 366 s on 8 vCPUs (AMD EPYC).", "searches for saddles and their ends with a learned potential, and not DFT (112 atoms): 16 s on one shared H100.", "single points on a second search's paths with the learned potential PET-MAD and D3(BJ) (112 atoms): 100 s on 4 vCPUs (AMD EPYC).", "r²SCAN+rVV10 search for saddles and their ends in the DFT code, with the learned potential PET-MAD choosing the steps (112 atoms): 828 s on 16 vCPUs (Intel Xeon).", "first guesses at the step's saddles with the learned potential PET-MAD and D3(BJ) (112 atoms): 422 s on 16 vCPUs (AMD EPYC).", "relaxations with a learned potential, and not DFT (109 atoms): 10 s on one shared H100.", "checks of the proposed structures with the learned potential PET-MAD and D3(BJ) (112 atoms): 51 s on 8 vCPUs (AMD EPYC).", "rev-vdW-DF2 single point, with a search for lower electronic states, 2 runs (109 to 112 atoms): 35 to 113 s each on 16 vCPUs (AMD EPYC, Intel Xeon).", "RPBE single point, with a search for lower electronic states, 2 runs (109 to 112 atoms): 34 to 37 s each on 16 vCPUs (AMD EPYC, Intel Xeon).", "HSE06-D3(BJ) single point, with a search for lower electronic states (109 atoms): 18 s on one H100.", "ωB97M-V single point, with a search for lower electronic states (109 atoms): 38 s on one H100.", "rev-vdW-DF2 single point of a molecule in the DFT code, with a search for lower electronic states (3 atoms): 11 s on 8 vCPUs (AMD EPYC).", "RPBE single point of a molecule in the DFT code, with a search for lower electronic states (3 atoms): 6 s on 8 vCPUs (AMD EPYC).", "HSE06-D3(BJ) single point of a molecule in the DFT code, with a search for lower electronic states (3 atoms): 10 s on 8 vCPUs (AMD EPYC).", "ωB97M-V single point of a molecule in the DFT code, with a search for lower electronic states (3 atoms): 66 s on 8 vCPUs (Intel Xeon).", "HSE06-D3(BJ) single point, with a search for lower electronic states (112 atoms): 240 s on 16 vCPUs (AMD EPYC).", "ωB97M-V single point, with a search for lower electronic states (112 atoms): 1,302 s on 16 vCPUs (AMD EPYC).", "rev-vdW-DF2 single points on 3 structures in the DFT code, with a search for lower electronic states (112 atoms): 108 s on 16 vCPUs (AMD EPYC).", "RPBE single points on 3 structures in the DFT code, with a search for lower electronic states (112 atoms): 90 s on 16 vCPUs (AMD EPYC).", "HSE06-D3(BJ) single points on 3 structures in the DFT code, with a search for lower electronic states (112 atoms): 896 s on 16 vCPUs (AMD EPYC).", "ωB97M-V single points on 3 structures in the DFT code, with a search for lower electronic states (112 atoms): 4,547 s on 16 vCPUs (AMD EPYC).", "r²SCAN+rVV10 force constants by finite differences in the DFT code, 4 runs (109 to 112 atoms): 400 to 1,408 s each on 16 vCPUs (AMD EPYC, Intel Xeon).", "r²SCAN+rVV10 force constants by finite differences in the DFT code (3 atoms): 71 s on 8 vCPUs (Intel Xeon)."]}